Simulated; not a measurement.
{"formula": "Sr8PdPtAu2", "space_group": "P2/m", "property": "Mössbauer parameters", "of": {"nucleus": "197Au"}, "method": {"name": "r²SCAN", "program": "dft", "known_error": "Those of linear gold(I) were 11 to 38% too small, and those of square-planar gold(III) up to 1.9 mm/s off, most of all where the measured one is near zero."}, "notes": ["Spin–orbit coupling is left out, which can move the gradients at and beside Pt and Au. In our tests it moved some heavy elements' by next to nothing, and Bi's in Bi₂Se₃ by over half.", "The line was fitted to shifts from −1.47 to +2.45 mm/s, so one outside that range may be further off."], "values": {"sites": {"Au": {"isomer_shift_mm_per_s": null, "quadrupole_splitting_mm_per_s": -0.36, "Vzz_1e21_V_per_m2": -3.26, "asymmetry": 0.5, "Vzz_axis": "at 73° to its shortest bond (to Sr)"}}}, "structure": {"cell": {"a": 7.204, "b": 9.005, "c": 7.395, "beta": 90.03}, "sites": [["Sr", "2m", 0.2644, 0, 0.6804], ["Sr", "2n", 0.2621, 0.5, 0.6835], ["Sr", "4o", 0.223, 0.2525, 0.171], ["Pd", "1a", 0, 0, 0], ["Pt", "1b", 0, 0.5, 0], ["Au", "2l", 0.5, 0.2511, 0.5]], "relaxed_in": "r²SCAN", "starting_structure": "a calculated one from the Alexandria database"}, "ground_state": {"method": "r²SCAN", "program": "dft", "energy_above_hull_meV_per_atom": 9, "magnetic_order": "none"}, "notes_on_the_results": {"notes": ["The parameters are for atoms at rest. Velocities are for the γ ray of 77.3 keV. The splitting has the sign of eQVzz, for the ground level's tabulated quadrupole moment Q of +547 mb (Stone, IAEA, INDC(NDS)-0833, 2021).", "At Au the isomer shift comes out as +8.56 mm/s.", "At Au, a coarser mesh of k-points changes the quadrupole splitting by 0.05 mm/s.", "By Löwdin's projections in the DFT code, Au's d orbitals hold 9.69 electrons, and dxy + dx²−y² − (dxz + dyz)/2 − dz² is 0.00, with z along the axis of Vzz. These counts move charge from anions to cations, so they compare only between sites with like neighbours, and to about 0.03 electron. A positive imbalance makes Vzz more positive, but uneven p orbitals, which aren't counted, often outweigh it.", "The isomer shift is against a source in Pt, from the density at the nucleus by a straight line that is fitted to the measured shifts of 12 sites. It misses those by nearly a fifth of their range, so the shift isn't given as a value."]}, "run_times": {"this_property": ["r²SCAN single point with electric field gradients (12 atoms, 420 k-points): 54 s on 16 vCPUs (Intel Xeon).", "r²SCAN single point with electric field gradients on a coarser k-mesh as a check (12 atoms, 200 k-points): 4.1 min on 4 vCPUs (Intel Xeon).", "r²SCAN single point (12 atoms, 200 k-points): 22 s on 16 vCPUs (AMD EPYC).", "Together these used 37 vCPU-minutes."]}}